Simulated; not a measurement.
{"formula": "Sr2P6O17", "space_group": "P2_1", "property": "Bader charges", "method": {"name": "r²SCAN, with Bader's analysis of the density", "program": "our DFT code", "known_error": "In our tests on over 100 crystals, our DFT code's and VASP's mean charges of an element differed by 0.01 e in the median, and by about 0.3 e at most, in perchlorates, where our DFT code's match a calculation with all the electrons."}, "notes": ["Sites are numbered by element in the order of the structure's list, and are given only where an element's atoms differ by 0.05 e or more.", "A Bader charge is not an oxidation state: in a salt it's usually smaller, and in an alloy it also counts how the atoms share the space.", "Our own script averages the atoms' charges, and gives any maximum of the density on a bond between two like atoms of a non-metal or metalloid to those atoms.", "The remaining notes are on the crystal's structure and ground state.", "The gap in r²SCAN is typically 20 to 30% too narrow, by our tests."], "values": {"mean_charges_e": {"Sr": 1.74, "P": 3.87, "O": -1.57}, "charges_of_unlike_sites_e": {"P1": 3.86, "P2": 3.91, "P3": 3.87, "P4": 3.86, "P5": 3.86, "P6": 3.89, "O1": -1.56, "O2": -1.56, "O3": -1.6, "O4": -1.54, "O5": -1.54, "O6": -1.61, "O7": -1.56, "O8": -1.61, "O9": -1.54, "O10": -1.62, "O11": -1.55, "O12": -1.6, "O13": -1.6, "O14": -1.56, "O15": -1.61, "O16": -1.53, "O17": -1.54}, "mean_basin_volumes_Å3": {"Sr": 17.3, "P": 2.9, "O": 16.4}}, "structure": {"cell": {"a": 7.189, "b": 13.318, "c": 7.204, "beta": 105.33}, "sites": [["Sr", "2a", 0.19, 0, 0.3784], ["Sr", "2a", 0.2155, 0.7143, 0.6716], ["P", "2a", 0.0134, 0.7799, 0.1016], ["P", "2a", 0.2425, 0.4595, 0.0228], ["P", "2a", 0.2592, 0.4911, 0.4466], ["P", "2a", 0.318, 0.2695, 0.4985], ["P", "2a", 0.3243, 0.9666, 0.8817], ["P", "2a", 0.34, 0.1811, 0.8839], ["O", "2a", 0.079, 0.8212, 0.3], ["O", "2a", 0.0946, 0.552, 0.4727], ["O", "2a", 0.1238, 0.1846, 0.8908], ["O", "2a", 0.1443, 0.5239, 0.8617], ["O", "2a", 0.1464, 0.7505, 0.9882], ["O", "2a", 0.1521, 0.3537, 0.031], ["O", "2a", 0.1693, 0.1924, 0.4134], ["O", "2a", 0.2064, 0.3754, 0.4618], ["O", "2a", 0.2269, 0.979, 0.0359], ["O", "2a", 0.2553, 0.5065, 0.2223], ["O", "2a", 0.2469, 0.9033, 0.7091], ["O", "2a", 0.3517, 0.076, 0.7856], ["O", "2a", 0.3634, 0.2614, 0.7338], ["O", "2a", 0.4564, 0.5155, 0.5623], ["O", "2a", 0.455, 0.435, 0.0198], ["O", "2a", 0.479, 0.1921, 0.0709], ["O", "2a", 0.4942, 0.7748, 0.5459]], "relaxed_in": "r²SCAN", "starting_structure": "a measured one from the Crystallography Open Database"}, "ground_state": {"method": "r²SCAN", "program": "our DFT code", "energy_above_hull_meV_per_atom": 0, "magnetic_order": "none"}, "run_times": {"this_property": ["Our DFT code, r²SCAN single point with Bader charges (50 atoms, 60 k-points): 49 s on 16 vCPUs (AMD EPYC)."]}}